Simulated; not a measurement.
{"formula": "Nd(SeO3)Cl", "space_group": "Pnma", "property": "orbital make-up of the electronic states", "method": {"name": "r²SCAN, with Löwdin's projections of the states", "program": "our DFT code", "known_error": "In our tests on 61 crystals, our DFT code and VASP agreed within 0.05 eV on a centre and 1 point on a share nine times in ten, but another choice of orbitals often changes a share by 10 to 60% of itself, and typically moves a centre by 0.1 eV, or by 0.3 for an early metal's d and 0.7 for a metal's p."}, "notes": ["Our DFT code projects the states on free atoms' orbitals, made orthogonal by Löwdin's method, and our own script averages over energy, so counts and shares are approximate.", "A shell's centre is the mean energy of the middle 80% of its filled states, over all its element's atoms, and its marks are the means around their 10% and 90% points. Its count includes its share of the bonds, so a formally empty shell has one too.", "What a shell has below the lowest energy that is counted, as in the 2s bands of N, O and F, is left out, so its count can be short.", "Energies are from the valence-band top, and states are counted down to −12 eV. A shell may have gaps between its marks, so its centre is a mean and needn't be a level. Weight in a distant band can pull a mark far out, and the centre too.", "The shares of the highest filled and the lowest empty state are means over any states that are degenerate with them. Those within 0.3 eV can differ, since a flatter band nearby can outweigh that state.", "The rest of the states lies in shells that aren't named, such as most elements' outer s, or in no orbital, as between the atoms. Most metals' empty p shells aren't projected on, so their neighbours' counts and shares take in part of that weight.", "The d shell of Nd is wide enough to take in part of the neighbours' states, so its weight in the filled states can be too high.", "These states are calculated without spin–orbit coupling, which would split Se 4p.", "The remaining notes are on the crystal's structure and ground state.", "Nd is calculated as trivalent, with its 4f electrons held in the core, so their moment and levels are left out. Its PAW file is pslibrary's, regenerated with an added f projector that was set by agreement with VASP.", "The gap in r²SCAN is usually too narrow, but the 4f levels that are left out, above all Pr's and Tb's, can really lie inside a wide gap, and make the real one narrower still."], "caution": "The crystal's structure or ground state is in some doubt; see the notes after the results.", "values": {"filled_shells": {"Nd 5d": {"electrons_per_atom": 1.2, "centre_eV": -2.9, "lower_mark_eV": -6.0, "upper_mark_eV": -1.0}, "Se 4p": {"electrons_per_atom": 2.1, "centre_eV": -4.72, "lower_mark_eV": -6.0, "upper_mark_eV": -1.0}, "Cl 3p": {"electrons_per_atom": 5.5, "centre_eV": -1.5, "lower_mark_eV": -2.8, "upper_mark_eV": -0.5}, "O 2p": {"electrons_per_atom": 4.8, "centre_eV": -2.59, "lower_mark_eV": -5.8, "upper_mark_eV": -0.6}}, "shares_within_0.3_eV_of_the_valence_band_top_percent": {"O 2p": 52, "Cl 3p": 26, "Se 4p": 10, "Nd 5d": 2, "the rest": 10}, "shares_within_0.3_eV_of_the_conduction_band_bottom_percent": {"Nd 5d": 40, "Se 4p": 32, "O 2p": 11, "Cl 3p": 2, "the rest": 14}, "shares_of_the_highest_filled_state_percent": {"O 2p": 54, "Cl 3p": 19, "Se 4p": 13, "Nd 5d": 2, "the rest": 12}, "shares_of_the_lowest_empty_state_percent": {"Nd 5d": 38, "Se 4p": 34, "O 2p": 11, "Cl 3p": 1, "the rest": 17}}, "structure": {"cell": {"a": 11.212, "b": 5.354, "c": 13.582}, "sites": [["Nd", "4c", 0.0702, 0.25, 0.0999], ["Nd", "4c", 0.4274, 0.25, 0.1448], ["Se", "4c", 0.1539, 0.25, 0.8169], ["Se", "4c", 0.2609, 0.25, 0.5298], ["Cl", "4c", 0.1674, 0.25, 0.2985], ["Cl", "4c", 0.4814, 0.25, 0.9305], ["O", "4c", 0.1581, 0.25, 0.9398], ["O", "4c", 0.4149, 0.25, 0.5277], ["O", "8d", 0.0589, 0.0031, 0.7929], ["O", "8d", 0.2439, 0.0055, 0.6093]], "relaxed_in": "r²SCAN", "starting_structure": "a measured one from the Crystallography Open Database"}, "ground_state": {"method": "r²SCAN", "program": "our DFT code", "energy_above_hull_meV_per_atom": 0, "magnetic_order_without_4f_moments": "none"}, "notes_on_the_results": {"notes": ["The remaining notes are on the crystal's structure and ground state.", "Learned potentials relaxed some other structures of this formula and put them higher, and DFT didn't calculate them, so one may still be lower."]}, "run_times": {"this_property": ["Our DFT code, r²SCAN single point with density of states (48 atoms, 45 k-points, 220-point k-mesh for the density of states): 2.2 min on 16 vCPUs (AMD EPYC)."]}}